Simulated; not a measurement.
{"formula": "C10H4BrFO3", "space_group": "P2_12_12_1", "property": "electric field gradients and quadrupole couplings", "method": {"name": "r²SCAN+rVV10", "program": "dft", "known_error": "In our tests on 74 crystals, 83 quadrupole couplings of various elements lay typically 10% from the measured ones, and within 25% four times in five, though small ones can be far off."}, "notes": ["The gradients are for atoms at rest. Vzz is the tensor's principal value of largest size. A coupling is the size of eQVzz/h, for the isotope's tabulated quadrupole moment Q (Stone, IAEA, INDC(NDS)-0833, 2021). A site's number counts its element's sites in the structure's order.", "Our tests had no ²H. Where water or a CH₃, NH₃ or NH₄ group turns, a measured coupling is an average, and can be far smaller.", "The remaining notes are on the crystal's structure and ground state.", "In a crystal of molecules, the gap in r²SCAN+rVV10 was typically 35 to 45% narrower than by G₀W₀ in our tests."], "caution": "Some of these results are doubtful; see the notes after them.", "values": {"sites": {"C1": {"Vzz_1e21_V_per_m2": 1.24, "asymmetry": 0.2}, "C2": {"Vzz_1e21_V_per_m2": -3.65, "asymmetry": 0.5}, "C3": {"Vzz_1e21_V_per_m2": 4.06, "asymmetry": 0.19}, "C4": {"Vzz_1e21_V_per_m2": -2.66, "asymmetry": 0.87}, "C5": {"Vzz_1e21_V_per_m2": 2.87, "asymmetry": 0.24}, "C6": {"Vzz_1e21_V_per_m2": 2.05, "asymmetry": 0.44}, "C7": {"Vzz_1e21_V_per_m2": -4.89, "asymmetry": 0.29}, "C8": {"Vzz_1e21_V_per_m2": 5.3, "asymmetry": 0.31}, "C9": {"Vzz_1e21_V_per_m2": 1.71, "asymmetry": 0.17}, "C10": {"Vzz_1e21_V_per_m2": -3.99, "asymmetry": 0.76}, "H1": {"Vzz_1e21_V_per_m2": 2.66, "asymmetry": 0.07, "isotope": "2H", "quadrupole_coupling_size_MHz": 0.184, "highest_NQR_line_MHz": 0.141}, "H2": {"Vzz_1e21_V_per_m2": 2.84, "asymmetry": 0.04, "isotope": "2H", "quadrupole_coupling_size_MHz": 0.196, "highest_NQR_line_MHz": 0.15}, "H3": {"Vzz_1e21_V_per_m2": 2.44, "asymmetry": 0.03, "isotope": "2H", "quadrupole_coupling_size_MHz": 0.169, "highest_NQR_line_MHz": 0.128}, "H4": {"Vzz_1e21_V_per_m2": 2.64, "asymmetry": 0.07, "isotope": "2H", "quadrupole_coupling_size_MHz": 0.182, "highest_NQR_line_MHz": 0.14}, "O1": {"Vzz_1e21_V_per_m2": -16.2, "asymmetry": 0.03, "isotope": "17O", "quadrupole_coupling_size_MHz": 10.0, "highest_NQR_line_MHz": 3.0}, "O2": {"Vzz_1e21_V_per_m2": 14.8, "asymmetry": 0.06, "isotope": "17O", "quadrupole_coupling_size_MHz": 9.18, "highest_NQR_line_MHz": 2.75}, "O3": {"Vzz_1e21_V_per_m2": -16.5, "asymmetry": 0.23, "isotope": "17O", "quadrupole_coupling_size_MHz": 10.2, "highest_NQR_line_MHz": 3.03}, "Br": {"Vzz_1e21_V_per_m2": 80.2, "asymmetry": 0.13, "Vzz_axis": "towards a neighbouring C", "isotope": "79Br", "quadrupole_coupling_size_MHz": 599, "highest_NQR_line_MHz": 300}, "F": {"Vzz_1e21_V_per_m2": 27.6, "asymmetry": 0.22}}}, "structure": {"cell": {"a": 4.486, "b": 5.765, "c": 33.32}, "sites": [["C", "4a", -0.0041, 0.1053, 0.4406], ["C", "4a", 0.0834, 0.0429, 0.8859], ["C", "4a", 0.0573, 0.2599, 0.4071], ["C", "4a", 0.0862, 0.2829, 0.68], ["C", "4a", 0.1302, 0.6991, 0.8455], ["C", "4a", 0.1327, 0.6327, 0.6396], ["C", "4a", 0.14, 0.8988, 0.4441], ["C", "4a", 0.2269, 0.673, 0.0297], ["C", "4a", 0.2168, 0.8274, 0.8791], ["C", "4a", 0.2153, 0.4992, 0.672], ["H", "4a", 0.1028, 0.7761, 0.4682], ["H", "4a", 0.2345, 0.5324, 0.8402], ["H", "4a", 0.1665, 0.1573, 0.5352], ["H", "4a", 0.2411, 0.7966, 0.6331], ["O", "4a", 0.0713, 0.9465, 0.0978], ["O", "4a", 0.1543, 0.1763, 0.9185], ["O", "4a", 0.1981, 0.4483, 0.5013], ["Br", "4a", 0.224, 0.1097, 0.724], ["F", "4a", 0.0676, 0.4233, 0.1958]], "relaxed_in": "r²SCAN+rVV10", "starting_structure": "a measured one from the Crystallography Open Database"}, "ground_state": {"method": "r²SCAN+rVV10", "program": "dft", "energy_above_hull_meV_per_atom": 320, "magnetic_order": "none"}, "notes_on_the_results": {"notes": ["Among the atoms of Br, Vzz lies along 4 different directions.", "By Löwdin's projections, Br's p orbital along the axis of Vzz holds 1.16 electrons, and the two across it 1.94 each on average. These counts move charge from anions to cations, so they compare only between sites with like neighbours, and to about 0.03 electron. In our tests such counts followed large changes of a gradient, but not always those of about 10%.", "Where the asymmetry is near 1, Vzz's sign and axis say little."]}, "run_times": {"this_property": ["r²SCAN+rVV10 single point with electric field gradients (76 atoms, 50 k-points): 73 s on 16 vCPUs (Intel Xeon).", "r²SCAN+rVV10 single point (76 atoms, 50 k-points): 2.1 min on 16 vCPUs (Intel Xeon).", "Together these used 54 vCPU-minutes."]}}